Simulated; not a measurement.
{"formula": "CrO(PO4)", "space_group": "Cc", "property": "effective masses", "method": {"name": "r²SCAN+U without spin–orbit coupling or phonons, as the bare bands' conductivity masses, averaged over each edge's carriers at 300 K", "program": "The DFT code and BoltzTraP2 26.3.1"}, "notes": ["A carrier's mass is the harmonic mean over directions.", "The distance to the next band is the least at one k-point, among the states within 0.1 eV of the edge.", "The moments are held in their order, which a real crystal may have lost at 300 K. Another order, even of nearly the same energy, can halve or double a heavy mass.", "Values are capped at 50 mₑ. A heavier mass is only rough, and the interpolation's noise can make it far too light.", "These masses can depend strongly on the U, and with the same U two codes differed by a quarter in one of our tests. Real carriers in such a crystal may hop as small polarons, which are left out.", "The remaining notes are on the crystal's structure and ground state.", "In our tests on oxides, the gap in r²SCAN with a U missed measured ones by 0.5 eV on average, and was about as often too wide as too narrow.", "r²SCAN+U can choose the wrong magnetic order, or give one to a crystal that really has none."], "caution": "Some of these results are doubtful; see the notes after them.", "structure": {"cell": {"a": 7.091, "b": 6.876, "c": 7.782, "beta": 100.24}, "sites": [["Cr", "4a", 0, 0.2066, 0], ["P", "4a", 0.2095, 0.4618, 0.7242], ["O", "4a", 0.0272, 0.4223, 0.148], ["O", "4a", 0.1652, 0.3326, 0.8704], ["O", "4a", 0.1303, 0.0486, 0.0946], ["O", "4a", 0.2712, 0.3365, 0.5807], ["O", "4a", 0.3745, 0.3941, 0.2878]], "relaxed_in": "r²SCAN+U (U = 1 eV on Cr)", "starting_structure": "a calculated one from the Materials Project"}, "values": {"electron_mass_mₑ": "over 50", "electron_masses_by_direction_mₑ": {"at 4° from c": 34, "along b": "over 50", "at 4° from the normal to the bc plane": "over 50"}, "electron_density_of_states_mass_mₑ": 23, "effective_density_of_conduction_states_at_300_K_per_cm3": 2.8e+21, "distance_to_the_next_conduction_band_of_its_spin_eV": 0.0, "hole_mass_mₑ": 4.2, "hole_masses_by_direction_mₑ": {"at 11° from [10−1]": 3.2, "along b": 3.7, "at 6° from [101]": 7.3}, "hole_density_of_states_mass_mₑ": 3.8, "effective_density_of_valence_states_at_300_K_per_cm3": 1.9e+20, "distance_to_the_next_valence_band_of_its_spin_eV": 0.06}, "ground_state": {"method": "r²SCAN+U", "program": "dft", "energy_above_hull_meV_per_atom": 42, "magnetic_order": "antiferromagnetic"}, "notes_on_the_results": {"notes": ["Electrons: 33.9 mₑ at 4° from c, 51 along b and 95 at 4° from the normal to the bc plane, with a harmonic mean of 50. Their density-of-states mass, with all bands and valleys, is 23.4 mₑ. At the edge's own wavevector, the next band of its spin lies 0.01 eV higher. Among the states within 0.1 eV of the edge, that vertical distance falls to zero.", "The gap of these bands, 1.88 eV, is well under HSE06's, 3.45, but HSE06 can overstate the gaps of such compounds, so either may be the nearer.", "The magnetic cell is twice as large as the crystal's primitive cell. That folds the bands, so the next band can be the same one, brought from another wavevector.", "The remaining notes are on the crystal's structure and ground state.", "The crystal's relaxation moved far from the starting structure.", "Another structure of this formula, one from the Materials Project in space group P4/n, lies 15 meV per atom below the crystal."], "on_the_method": {"known_error": "We have no test on magnets or on bands as narrow as its electrons' and holes', whose masses depend strongly on the functional and the U, and whose real carriers often hop as small polarons."}}, "run_times": {"this_property": ["r²SCAN+U single point with band energies, 5 runs (28 atoms, 120 k-points, spin-polarised): from 44 s (bands at 48 k-points) to 3.7 min (bands at 320 k-points) on 16 vCPUs (Intel Xeon), summing to 11 min.", "BoltzTraP2, band interpolation and Boltzmann transport (28 atoms, 12 bands, 324 irreducible k-points): 6 s on 4 vCPUs (AMD EPYC).", "Together these used 2.9 vCPU-hours."]}}